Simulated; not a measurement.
{"formula": "C4H11NO2", "space_group": "P2_1/c", "property": "relaxed structure and formation energy", "method": {"name": "r²SCAN+rVV10", "program": "dft", "known_error": "On molecular and organic crystals with hydrogen in our tests, none with a Hubbard U, it put 14 formation energies 0.1 eV per atom below their measured enthalpies, and made volumes 5% too small, on average. Its competing phases and elements may have used any of our builds. Put on one zero, their energies agreed within 0.13 meV per atom in nine of ten, but about one magnetic run in fifty ended in another state."}, "notes": ["The hull is built from a list of measured and predicted phases of these elements, in the same method. Most of those were relaxed by a learned potential and then loosely by DFT, which in a few left the potential's cell as it was.", "The formation energy leaves out zero-point energy, which matters with so much hydrogen, and in our tests those of compounds rich in N–H bonds lay 0.06 to 0.19 eV per atom below their measured enthalpies.", "The cohesive energy is relative to free atoms, and not to free molecules.", "An organic compound can lie far above the hull and still keep, since its bonds change only over high barriers.", "The groups are judged by their atoms' distances, and leave out bonds to metals.", "A label such as C1 counts that element's sites, in the structure's order.", "The formation energy is relative to graphite, H₂ molecules, O₂ molecules and N₂ molecules.", "Our list of phases has no other structure of this formula, so none was compared.", "In a crystal of molecules, the gap in r²SCAN+rVV10 was typically 35 to 45% narrower than by G₀W₀ in our tests."], "values": {"formation_energy_eV_per_atom": -0.396, "energy_above_hull_meV_per_atom": 115, "cohesive_energy_eV_per_atom": 4.12, "band_gap_eV": 5.73, "gap_is_direct": true, "least_direct_gap_eV": 5.73, "density_g_per_cm3": 1.31, "volume_Å3_per_atom": 7.4, "magnetic_order": "none", "covalent_groups_of_non_metals_per_formula_unit": {"C4H11NO2": 1}, "dimensions_of_bonding": 0, "is_polar": false, "nearest_neighbours_Å": {"H–O": 0.99, "H–N": 1.02, "C–H": 1.09, "C–N": 1.47}, "neighbours": {"C1 and C4": "2 H at 1.10 Å (108° apart), 1 O at 1.41 to 1.42 Å and 1 C at 1.53 Å (O–C–C 110°)", "C2": "1 N at 1.47 Å and 3 C (1 at 1.52 and 2 at 1.53 Å)", "C3": "3 H at 1.09 Å and 1 C at 1.52 Å", "H1, H3, H4, H5, H8, H9 and H11": "1 C at 1.09 to 1.10 Å", "H2": "1 N at 1.02 Å, facing 1 O at 1.94 Å (N–H···O 171°)", "H6": "1 O at 1.03 Å, facing 1 N at 1.61 Å (O–H···N 176°)", "H7": "1 N at 1.02 Å", "H10": "1 O at 0.99 Å, facing 1 O at 1.65 Å (O–H···O 173°)", "O1 and O2": "1 H at 0.99 to 1.03 Å and 1 C at 1.41 to 1.42 Å", "N": "2 H at 1.02 Å (105° apart) and 1 C at 1.47 Å"}, "lowest_mixture_of_other_formulas": [{"formula": "NH3·H2O", "space_group": "Pbca", "share_of_atoms": 0.389, "formation_energy_eV_per_atom": -0.675}, {"formula": "CH4", "space_group": "I-43m", "share_of_atoms": 0.278, "formation_energy_eV_per_atom": -0.258, "structure_is_from": "the Materials Project"}, {"formula": "H2O", "space_group": "R-3", "share_of_atoms": 0.167, "formation_energy_eV_per_atom": -1.067, "structure_is_from": "the Materials Project"}, {"formula": "C", "share_of_atoms": 0.167}], "energy_above_that_mixture_meV_per_atom": 115}, "measured": ["Measured at 200 K: a = 6.086 Å, b = 10.970 Å, c = 10.235 Å and β = 123.06° (Hosten and Betz, Zeitschrift für Kristallographie - New Crystal Structures, 2021; COD 8104822). The relaxed volume is 7.0% smaller. In the measured cell, the relaxed fractional coordinates put every atom but H within 0.20 Å of its measured place, and every H within 0.30 Å. A measured place of H is often rough, above all where it was found with X-rays, which hardly see H and put it too near the atom that it is bonded to.", "Measured: volume 7.95 Å³/atom (200 K, diffraction)."], "structure": {"cell": {"a": 5.919, "b": 10.5, "c": 10.301, "beta": 123.67}, "sites": [["C", "4e", 0.0326, 0.1416, 0.3712], ["C", "4e", 0.0848, 0.1495, 0.2418], ["C", "4e", 0.1692, 0.6076, 0.4119], ["C", "4e", 0.3296, 0.0683, 0.2811], ["H", "4e", -0.0145, 0.0428, 0.3833], ["H", "4e", -0.0024, 0.1597, 0.7065], ["H", "4e", 0.1448, 0.7009, 0.1627], ["H", "4e", 0.1415, 0.6186, 0.5078], ["H", "4e", 0.2142, 0.5077, 0.4066], ["H", "4e", 0.2117, 0.2013, 0.5918], ["H", "4e", 0.317, 0.191, 0.8295], ["H", "4e", 0.3431, 0.6649, 0.4362], ["H", "4e", 0.3615, 0.079, 0.1861], ["H", "4e", 0.4602, 0.6017, 0.875], ["H", "4e", 0.511, 0.1046, 0.3886], ["O", "4e", 0.263, 0.1871, 0.5127], ["O", "4e", 0.2838, 0.5606, 0.7997], ["N", "4e", 0.1508, 0.2187, 0.725]], "relaxed_in": "r²SCAN+rVV10", "before_relaxation": {"source": "a measured one from the Crystallography Open Database", "space_group": "P2_1/c", "cell": {"a": 6.086, "b": 10.97, "c": 10.235, "beta": 123.06}, "sites": [["C", "4e", 0.0413, 0.1347, 0.3846], ["C", "4e", 0.0825, 0.1497, 0.251], ["C", "4e", 0.1691, 0.6139, 0.4015], ["C", "4e", 0.3143, 0.0731, 0.2788], ["H", "4e", 0.0047, 0.0481, 0.3931], ["H", "4e", 0.0152, 0.1733, 0.7192], ["H", "4e", 0.1113, 0.6838, 0.1367], ["H", "4e", 0.1458, 0.625, 0.4882], ["H", "4e", 0.2097, 0.5283, 0.3963], ["H", "4e", 0.2291, 0.193, 0.5905], ["H", "4e", 0.2851, 0.2002, 0.8331], ["H", "4e", 0.3137, 0.6654, 0.4179], ["H", "4e", 0.3347, 0.0829, 0.1898], ["H", "4e", 0.4187, 0.5858, 0.8553], ["H", "4e", 0.4774, 0.1018, 0.3741], ["O", "4e", 0.2697, 0.1735, 0.5269], ["O", "4e", 0.2734, 0.5517, 0.7956], ["N", "4e", 0.1477, 0.2226, 0.7393]]}}, "notes_on_the_results": {"notes": ["DFT reaches this structure both by itself and after a learned potential has taken the relaxation's first steps. No distortion of lower symmetry was looked for, except any that an order of spins or orbitals brings, so the crystal may be unstable against one.", "Its volume ends 7% smaller than in the measured structure from which it began. The calculation leaves out thermal and zero-point expansion.", "The strongest bonds, judged by their lengths, form separate C₄H₁₁O₂N groups, and the shortest contact between those is H–N at 1.61 Å. Between atoms other than H it is O–N at 2.64 Å.", "The relaxed crystal is itself among the listed phases, and the Materials Project or the COD lists a sample in its space group.", "No moments survive from a start with parallel spins.", "The band gap is direct, at Γ."]}, "run_times": {"relaxation_and_ground_state": ["The learned potential PET-MAD, first guess at the structure, which DFT may not use (72 atoms): 42 s on 4 vCPUs (AMD EPYC).", "r²SCAN+rVV10 single point, 2 runs (72 atoms, 24 k-points, spin-polarised): 12 to 13 s each on 16 vCPUs (AMD EPYC).", "r²SCAN+rVV10 relaxation, 4 runs (72 atoms): from 16 s (12 k-points, 8 steps) to 26 s (24 k-points, 12 steps) on 16 vCPUs (AMD EPYC), summing to 78 s.", "r²SCAN+rVV10 single point with band energies, 2 runs (72 atoms, 24 k-points): 11 s (bands at 5 k-points) and 20 s (bands at 74 k-points) on 16 vCPUs (AMD EPYC).", "Together these used 39 vCPU-minutes."]}}